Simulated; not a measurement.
{"formula": "BaCe2ZnS5", "space_group": "I4/mcm", "property": "electric field gradients and quadrupole couplings", "method": {"name": "r²SCAN", "program": "dft", "known_error": "In our tests on 74 crystals, none a known magnet or with a U, 83 quadrupole couplings lay typically 10% from the measured ones, but small ones can be far off, and in four salts with nearly degenerate d orbitals Fe's Mössbauer splittings were mostly 1.6 to 3 times too large."}, "notes": ["The gradients are for atoms at rest. Vzz is the tensor's principal value of largest size. A coupling is the size of eQVzz/h, for the isotope's tabulated quadrupole moment Q (Stone, IAEA, INDC(NDS)-0833, 2021). A site's number counts its element's sites in the structure's order.", "Spin–orbit coupling is left out, which can move the gradients at and beside Ce. In our tests it moved some heavy elements' by next to nothing, and Bi's in Bi₂Se₃ by over half.", "The gradients are those of the magnetic state, whose order, uneven filling of the orbitals or slight distortion can give a site a gradient or an asymmetry that the structure's symmetry forbids. Where it makes a site's atoms differ, the largest is given. An NQR line leaves out the hyperfine field of that order, which would split it.", "The remaining notes are on the crystal's structure and ground state.", "r²SCAN leaves the 4f electron of trivalent Ce at the Fermi level, which can make an insulator a metal. A partly filled 4f shell has several states in r²SCAN, and a calculation can end in one that is up to 0.1 eV per atom above the lowest.", "Beside the open 4f shell of trivalent Ce, Eu or Yb, the gap in r²SCAN usually opens at the 4f levels, and was 4 to 8 times too narrow in our tests on five oxides.", "r²SCAN can choose the wrong magnetic order, or give one to a crystal that really has none."], "caution": "The crystal's structure or ground state is in some doubt; see the notes after the results.", "values": {"sites": {"Ba": {"Vzz_1e21_V_per_m2": -3.63, "asymmetry": 0.09, "isotope": "137Ba", "quadrupole_coupling_size_MHz": 20.7, "highest_NQR_line_MHz": 10.4}, "Ce": {"Vzz_1e21_V_per_m2": null}, "Zn": {"Vzz_1e21_V_per_m2": -2.83, "asymmetry": 0.04, "Vzz_axis": "along c", "isotope": "67Zn", "quadrupole_coupling_size_MHz": 8.36, "highest_NQR_line_MHz": 2.51}, "S1": {"Vzz_1e21_V_per_m2": -2.34, "asymmetry": 0.19, "isotope": "33S", "quadrupole_coupling_size_MHz": 3.93, "highest_NQR_line_MHz": 1.98}, "S2": {"Vzz_1e21_V_per_m2": 3.44, "asymmetry": 0.41, "isotope": "33S", "quadrupole_coupling_size_MHz": 5.77, "highest_NQR_line_MHz": 2.96}}}, "structure": {"cell": {"a": 7.925, "c": 13.652}, "sites": [["Ba", "4a", 0, 0, 0.25], ["Ce", "8h", 0.1625, 0.6625, 0], ["Zn", "4b", 0, 0.5, 0.25], ["S", "4c", 0, 0, 0], ["S", "16l", 0.15, 0.65, 0.3643]], "relaxed_in": "r²SCAN", "starting_structure": "a measured one from the Crystallography Open Database"}, "ground_state": {"method": "r²SCAN", "program": "dft", "energy_above_hull_meV_per_atom": 3, "magnetic_order": "ferromagnetic", "kind_of_order_is_decided_in_this_method": false}, "notes_on_the_results": {"notes": ["In 10²¹ V/m², Vzz comes out as +4.17 (asymmetry 0.63) at Ce. That isn't given as a value, since the f shell may be partly filled, and this calculation can't be relied on for which of its orbitals are filled.", "The remaining notes are on the crystal's structure and ground state.", "The magnetic order is undecided, since the lowest states are too close to rank with confidence.", "The gap depends on the order: in r²SCAN and on the same k-points, another state, with opposed spins and no net moment, has a gap that is 0.16 eV wider.", "A distortion to a lower symmetry strains the crystal by up to 0.3% and shifts atoms by up to 0.05 Å, which is averaged out in the structure that is given."]}, "run_times": {"this_property": ["r²SCAN single point with electric field gradients (18 atoms, 96 k-points, spin-polarised): 2.8 min on 16 vCPUs (AMD EPYC)."]}}